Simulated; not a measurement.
{"formula": "C15H14O4", "space_group": "P-1", "property": "Bader charges", "method": {"name": "r²SCAN+rVV10, with Bader's analysis of the density", "program": "our DFT code", "known_error": "In our tests on over 100 crystals, our DFT code's and VASP's mean charges of an element differed by 0.01 e in the median, and by about 0.3 e at most, in perchlorates, where our DFT code's match a calculation with all the electrons."}, "notes": ["Sites are numbered by element in the order of the structure's list, and are given only where an element's atoms differ by 0.05 e or more.", "A Bader charge is not an oxidation state: in a salt it's usually smaller, and in an alloy it also counts how the atoms share the space.", "Our own script averages the atoms' charges, and gives any maximum of the density on a bond between two like atoms of a non-metal or metalloid to those atoms.", "The remaining notes are on the crystal's structure and ground state.", "In a crystal of molecules, the gap in r²SCAN+rVV10 was typically 35 to 45% narrower than by G₀W₀ in our tests."], "values": {"mean_charges_e": {"C": 0.15, "H": 0.19, "O": -1.24}, "charges_of_unlike_sites_e": {"C1": -0.02, "C2": -0.04, "C3": -0.03, "C4": -0.02, "C5": -0.05, "C6": -0.04, "C7": 1.67, "C8": 0.99, "C9": -0.03, "C10": -0.02, "C11": -0.02, "C12": -0.01, "C13": -0.03, "C14": -0.04, "C15": -0.03, "H1": 0.05, "H2": 0.08, "H3": 0.05, "H4": 0.1, "H5": 0.67, "H6": 0.04, "H7": 0.08, "H8": 0.64, "H9": 0.08, "H10": 0.04, "H11": 0.06, "H12": 0.64, "H13": 0.05, "H14": 0.09, "O1": -1.24, "O2": -1.2, "O3": -1.24, "O4": -1.27}, "mean_basin_volumes_Å3": {"C": 10.0, "H": 5.5, "O": 17.9}}, "structure": {"cell": {"a": 7.2, "b": 8.595, "c": 10.429, "alpha": 80.19, "beta": 76.31, "gamma": 85.64}, "sites": [["C", "2i", 0.024, 0.3378, 0.1606], ["C", "2i", 0.0527, 0.4635, 0.2229], ["C", "2i", 0.0799, 0.4097, 0.7705], ["C", "2i", 0.1393, 0.6607, 0.8898], ["C", "2i", 0.1269, 0.2277, 0.4536], ["C", "2i", 0.1663, 0.1162, 0.5575], ["C", "2i", 0.1771, 0.2147, 0.131], ["C", "2i", 0.2169, 0.4729, 0.2852], ["C", "2i", 0.2412, 0.4085, 0.8218], ["C", "2i", 0.272, 0.5351, 0.8803], ["C", "2i", 0.2553, 0.3471, 0.3918], ["C", "2i", 0.3336, 0.1207, 0.6031], ["C", "2i", 0.3698, 0.0059, 0.7201], ["C", "2i", 0.423, 0.3515, 0.4365], ["C", "2i", 0.4615, 0.2397, 0.54], ["H", "2i", -0.0065, 0.2253, 0.423], ["H", "2i", 0.0563, 0.3127, 0.7229], ["H", "2i", 0.063, 0.0274, 0.6079], ["H", "2i", 0.1583, 0.7563, 0.9403], ["H", "2i", 0.2242, 0.0019, 0.0871], ["H", "2i", 0.2504, 1.0103, 0.8068], ["H", "2i", 0.3438, 0.3096, 0.8152], ["H", "2i", 0.3346, 0.7601, 0.129], ["H", "2i", 0.3984, 0.5357, 0.9195], ["H", "2i", 0.5005, 0.0303, 0.7473], ["H", "2i", 0.4096, 0.7536, 0.4245], ["H", "2i", 0.4639, 0.8395, -0.008], ["H", "2i", 0.3823, 0.8847, 0.6994], ["H", "2i", 0.4784, 0.5557, 0.6111], ["O", "2i", 0.116, 0.0841, 0.1081], ["O", "2i", 0.3099, 0.5937, 0.2545], ["O", "2i", 0.3456, 0.2381, 0.1244], ["O", "2i", 0.3636, 0.8605, 0.0692]], "relaxed_in": "r²SCAN+rVV10", "starting_structure": "a measured one from the Crystallography Open Database"}, "ground_state": {"method": "r²SCAN+rVV10", "program": "our DFT code", "energy_above_hull_meV_per_atom": 164, "magnetic_order": "none"}, "notes_on_the_results": {"notes": ["The basins leave out 3% of the cell, where the density is under 0.001 electrons per bohr³.", "The remaining notes are on the crystal's structure and ground state.", "Its volume ends 9% smaller than in the measured structure from which it began. The calculation leaves out thermal and zero-point expansion."]}, "run_times": {"this_property": ["Our DFT code, r²SCAN+rVV10 single point with Bader charges (66 atoms, 72 k-points): 50 s on 16 vCPUs (Intel Xeon)."]}}